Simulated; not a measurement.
{"formula": "LiIrSn4", "space_group": "I4/mcm", "property": "electric field gradients and quadrupole couplings", "method": {"name": "r²SCAN", "program": "dft", "known_error": "These runs use's own PAW data, which differ from the ground state's."}, "notes": ["The gradients are for atoms at rest. Vzz is the tensor's principal value of largest size. A coupling is the size of eQVzz/h, for the isotope's tabulated quadrupole moment Q (Stone, IAEA, INDC(NDS)-0833, 2021).", "Spin–orbit coupling is left out, which can move the gradients at and beside Ir and Sn. In our tests it moved some heavy elements' by next to nothing, and Bi's in Bi₂Se₃ by over half."], "caution": "Some of these results are doubtful; see the notes after them.", "structure": {"cell": {"a": 6.62, "c": 11.399}, "sites": [["Li", "4c", 0, 0, 0], ["Ir", "4a", 0, 0, 0.25], ["Sn", "16l", 0.1578, 0.6578, 0.135]], "relaxed_in": "r²SCAN", "starting_structure": "a measured one from the Crystallography Open Database"}, "values": {"sites": {"Li": {"Vzz_1e21_V_per_m2": -0.16, "asymmetry": 0.0, "isotope": "7Li", "quadrupole_coupling_size_MHz": 0.151, "highest_NQR_line_MHz": 0.076}, "Ir": {"Vzz_1e21_V_per_m2": 0.29, "asymmetry": 0.0, "Vzz_axis": "along c (towards a neighbouring Li)", "isotope": "191Ir", "quadrupole_coupling_size_MHz": 5.68, "highest_NQR_line_MHz": 2.84}, "Sn": {"Vzz_1e21_V_per_m2": -6.91, "asymmetry": 0.88}}}, "ground_state": {"method": "r²SCAN", "program": "dft", "energy_above_hull_meV_per_atom": 0, "magnetic_order": "none"}, "notes_on_the_results": {"notes": ["At Ir, a coarser mesh of k-points changes the gradient by 16%.", "By Löwdin's projections in the DFT code, Ir's d orbitals hold 8.17 electrons, and dxy + dx²−y² − (dxz + dyz)/2 − dz² is −0.16, with z along the axis of Vzz. These counts move charge from anions to cations, so they compare only between sites with like neighbours, and to about 0.03 electron. A positive imbalance makes Vzz more positive, but uneven p orbitals, which aren't counted, often outweigh it.", "The gradient at Ir is less sure than the known error says.", "At Li and Sn, a coarser mesh of k-points may change the gradient by up to a quarter, or by 0.04 × 10²¹ V/m² where it is small.", "Where the asymmetry is near 1, Vzz's sign and axis say little."]}, "run_times": {"this_property": ["r²SCAN single point with electric field gradients (12 atoms, 800 k-points): 47 s on 4 vCPUs (Intel Xeon).", "r²SCAN single point with electric field gradients on a coarser k-mesh as a check (12 atoms, 432 k-points): 15 s on 4 vCPUs (AMD EPYC).", "r²SCAN single point (12 atoms, 432 k-points): 36 s on 4 vCPUs (AMD EPYC).", "Together these used 6.5 vCPU-minutes."]}}